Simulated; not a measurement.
{"formula": "Cs2KFe(CN)6", "space_group": "P2_1/c", "property": "band gap", "method": {"name": "HSE06, without phonons or spin–orbit coupling", "program": "dft", "known_error": "In our tests on 44 magnetic insulators of 3d metals, HSE06 missed the measured gap, mostly an edge of absorption, by 0.7 eV on average, and was usually too wide."}, "notes": ["HSE06 can open a false gap in a magnetic chalcogenide, pnictide or intermetallic compound of V, Cr, Fe, Co or Ni that is really a metal, or make a real gap far too wide: in one of our tests three times the measured one.", "Excitations within a partly filled d shell can absorb light far below this gap.", "Coordinates of k are in the reciprocal axes of the conventional cell.", "The remaining notes are on the crystal's structure and ground state.", "r²SCAN can choose the wrong magnetic order, or give one to a crystal that really has none."], "caution": "The crystal's structure or ground state is in some doubt; see the notes after the results.", "structure": {"cell": {"a": 7.738, "b": 8.145, "c": 13.325, "beta": 124.08}, "sites": [["Cs", "4e", 0.224, 0.0669, 0.7478], ["K", "2a", 0, 0, 0], ["Fe", "2d", 0.5, 0, 0.5], ["C", "4e", 0.2652, 0.1288, 0.4646], ["C", "4e", 0.3286, 0.6915, 0.9587], ["C", "4e", 0.411, 0.0284, 0.3352], ["N", "4e", 0.1212, 0.2069, 0.4417], ["N", "4e", 0.2228, 0.6928, 0.4315], ["N", "4e", 0.3581, 0.0474, 0.2351]], "relaxed_in": "r²SCAN", "starting_structure": "a measured one from the Crystallography Open Database"}, "values": {"band_gap_eV": 3.15, "gap_type": "direct", "valence_top_at": "zone-boundary point k = (0.5, 0.5, −0.5)", "conduction_bottom_at": "zone-boundary point k = (0.5, 0.5, −0.5)", "least_direct_gap_eV": 3.15}, "ground_state": {"method": "r²SCAN", "program": "dft", "energy_above_hull_meV_per_atom": 93, "band_gap_eV": 0.97, "magnetic_order": "ferromagnetic", "kind_of_order_is_decided_in_this_method": false}, "notes_on_the_results": {"notes": ["Both edges belong to the minority spin.", "The remaining notes are on the crystal's structure and ground state.", "The magnetic order is undecided, since the lowest states are too close to rank with confidence. The spins lie 7.7 Å or more apart and hardly couple, so they would be paramagnetic at all but the lowest temperatures."]}, "run_times": {"this_property": ["HSE06 single point with band energies (32 atoms, 12 k-points, bands at 7 k-points, spin-polarised): 77 s on 32 vCPUs (AMD EPYC)."]}}